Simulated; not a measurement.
{"formula": "TlInSe2", "space_group": "I4/mcm", "property": "an insulator's gap by self-consistent GW, with excitons in the screening", "method": {"name": "QSGW with the vertex, starting from the crystal as relaxed in r²SCAN+rVV10", "program": "Our DFT code; VASP 6.6.1", "in_general": "Quasiparticle self-consistent GW, with a vertex that adds the attraction between electrons and holes to its screening, and so removes most of plain QSGW's excess. A like method missed measured gaps by 0.3 eV on average over 101 crystals (Großmann and colleagues, 2025). Spin–orbit coupling and phonons, which both narrow gaps, are left out. Our DFT code calculates the first step and VASP the further cycles. Our own scripts extrapolate the first step in plane waves and k-points, add the cycles' change, corrected for their coarse mesh, and interpolate onto denser bands."}, "values": {"band_gap_by_QSGW_with_the_vertex_in_eV": null, "least_direct_gap_by_QSGW_with_the_vertex_in_eV": null}, "structure": {"cell": {"a": 8.06, "c": 6.859}, "sites": [["Tl", "4a", 0, 0, 0.25], ["In", "4b", 0, 0.5, 0.25], ["Se", "8h", 0.1736, 0.6736, 0]], "relaxed_in": "r²SCAN+rVV10", "starting_structure": "a measured one from the Crystallography Open Database"}, "notes_on_the_results": {"notes": ["QSGW with the vertex: no result. The electrons did not reach self-consistency.", "Plain QSGW, by VASP on top of our DFT code's G₀W₀ and without spin–orbit coupling or phonons, does give a gap. Between the two edge states HSE06 gives a gap of 1.10 eV, one step of GW from it gives 1.64 and QSGW gives 1.90. The last figure's numerical error is about ±0.09 eV. Spin–orbit coupling on In and Tl can narrow the gap by tenths of an eV or more where their p or d states form a band edge, above all a degenerate one."]}, "run_times": {"this_calculation": ["Our DFT code, G₀W₀@HSE06 quasiparticle energies with their ground state, 2 runs (8 atoms, 564 bands, 100 eV screening cutoff): 2.9 min (32 k-points) and 5.6 min (4×4×4 k-mesh) on 16 vCPUs (AMD EPYC).", "Our DFT code, G₀W₀@r²SCAN quasiparticle energies with their ground state, 3 runs (8 atoms, 4 k-points): from 44 s (564 bands, 100 eV screening cutoff) to 4.7 min (1,146 bands, 165 eV screening cutoff) on 4 vCPUs (Intel Xeon), summing to 7.0 min.", "Our DFT code, G₀W₀@r²SCAN quasiparticle energies with their ground state (8 atoms, 4 k-points, 2,195 bands, 260 eV screening cutoff): 7.6 min on 16 vCPUs (AMD EPYC)."]}}